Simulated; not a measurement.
{"formula": "Y2Ir2O7", "space_group": "Fd-3m", "property": "surface energy and work function", "of": {"face": "(1 0 0)", "termination": "half a plane of Y2Ir2, with O at 0.89 Å beneath it as cut"}, "method": {"name": "r²SCAN on a slab", "program": "dft", "known_error": "In our r²SCAN tests on four faces of Fe and Ni, work functions were 0.25 to 1.0 eV too low, and Fe's mean surface energy matched measurement; other magnets' are untested."}, "notes": ["The slab was started in the crystal's magnetic order, and no other was tried at the face.", "The surface stress is rough: in our test on one face of a metal, it went from 0.8 to 1.9 N/m with the mesh and the thickness.", "The moments are sizes, for each element's outermost atoms, however deep those lie. Each is within a sphere whose radius is about 0.4 of its atom's shortest bond, so a change in that bond at the face changes the value by that alone.", "The cut leaves half of one plane on each side, and a face that ends in a whole plane can have very different values.", "The cut breaks 15.5 Y–O (2.20 to 2.44 Å) and 11.6 Ir–O (2.00 Å) bonds per nm², for the two new faces together.", "The slab is bare and stoichiometric. A learned potential (PET-OMat) chose its cut and starting positions, from which r²SCAN relaxed it. A reconstruction may have been missed, and no other thickness was tried.", "The values leave out spin–orbit coupling.", "The remaining notes are on the crystal's structure and ground state.", "Without a U, r²SCAN can turn an insulating oxide or halide with moments into a metal.", "The magnetic orders were compared without spin–orbit coupling, which is strong on Ir, and can change which is lowest.", "r²SCAN can give a metal moments that are too large, or that the real one lacks, and can choose the wrong order."], "caution": "The crystal's structure or ground state is in some doubt; see the notes after the results.", "values": {"surface_energy_J_per_m2": 2.28, "work_function_eV": 3.41, "tensile_surface_stress_averaged_over_directions_N_per_m": -2.5, "outer_atoms_move_out_from_slab_middle_A": {"Y": -0.39, "Ir": -0.69}, "moment_within_spheres_of_topmost_atoms_μB": {"Ir": 0.34}, "their_moment_within_spheres_in_the_crystal_μB": {"Ir": 0.5}}, "structure": {"origin_choice": 2, "cell": {"a": 10.164}, "sites": [["Y", "16c", 0, 0, 0], ["Ir", "16d", 0.5, 0.5, 0.5], ["O", "8a", 0.125, 0.125, 0.125], ["O", "48f", 0.4128, 0.125, 0.125]], "relaxed_in": "r²SCAN", "starting_structure": "a calculated one from the Materials Project", "slab": {"atoms": 66, "thickness_A": 15.2, "surface_cell": {"a": 7.19, "b": 7.19, "gamma": 90.0}}}, "ground_state": {"method": "r²SCAN", "program": "dft", "energy_above_hull_meV_per_atom": 0, "magnetic_order": "ferromagnetic"}, "notes_on_the_results": {"notes": ["The remaining notes are on the crystal's structure and ground state.", "The Ir ions lie on a symmetry axis and, by a rough count from the net moment, may have their d level partly filled, and no run started from a Jahn–Teller distortion that alternates from ion to ion. So r²SCAN could have missed a gap that needs such a distortion, or an order of the orbitals or charges.", "Spin–orbit coupling takes the ground state's density of states at the Fermi level from 0.25 to 0.39 per eV per atom.", "Spin–orbit coupling takes the ground state's largest spin moment from 0.50 to 0.26 μB."]}, "run_times": {"this_property": ["The learned potential PET-OMat, first guess at the structure, which DFT may not use (22 atoms): 9 s on 4 vCPUs (AMD EPYC).", "The learned potential PET-OMat, screening and relaxations of candidate slabs, 4 runs: from 55 s (at most 96 atoms, 1 face) to 4.3 min (at most 157 atoms, 4 faces) on 16 vCPUs, summing to 9.3 min.", "r²SCAN relaxation in a fixed cell, 4 runs (spin-polarised, cell with vacuum): from 4.3 min (44 atoms, 36 k-points, 7 steps) to 68 min (66 atoms, 36 k-points, 10 steps) on 16 vCPUs (AMD EPYC), summing to 2.4 h.", "r²SCAN single point, 7 runs (spin-polarised): from 3.0 min (44 atoms, 64 k-points, cell with vacuum) to 16 min (66 atoms, 48 k-points, cell with vacuum) on 16 vCPUs, summing to 58 min.", "Together these used 57 vCPU-hours.", "These runs were for 4 cuts of its faces together."]}}